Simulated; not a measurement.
{"formula": "EuPt2", "space_group": "Fd-3m", "property": "phonon spectrum", "method": {"name": "harmonic phonons by finite displacements in r²SCAN", "program": "The DFT code for the forces and phonopy 4.13 for the interpolation, with our own scripts for the force constants and sums", "known_error": "In our tests on crystals that r²SCAN makes magnetic metals, the highest optical frequency at Γ, without any longitudinal shift, was typically 4% from the measured one and at worst 19% (12 crystals), but it gave a stable ferromagnet (hcp Co) a large imaginary mode in two programs."}, "notes": ["The force constants are from frozen waves at 3 distinct wavevectors, on a superlattice that is at least 10 Å across.", "The electrons are smeared by 0.15 eV, which weakens any anomaly that comes from the Fermi surface.", "The sums over the modes are given whether or not the crystal survives to each temperature, and leave out anharmonicity, thermal expansion, the electrons' part and the spins' part.", "The k-points can move a metal's low modes far: in our tests a denser mesh raised one by half in one metal, and made a large imaginary one real in another.", "An instability that the Fermi surface causes between the calculated wavevectors could be missed, as could a weak one to a uniform strain.", "The Debye temperature is that of a Debye spectrum with the same mean frequency, and can lie far from the usual one, which rests on the sound waves.", "The dispersion's lines are in the reciprocal axes of the conventional cell, and run from Γ up to the wave that doubles the primitive cell. A point with * is interpolated, which is least sure for the lowest branches, and can make a real mode imaginary.", "The values leave out spin–orbit coupling.", "The remaining notes are on the crystal's structure and ground state.", "r²SCAN puts Eu's filled 4f levels too high, which narrows the gap of a compound of divalent Eu or closes it, and its volume can be 5% too small.", "r²SCAN can choose the wrong magnetic order in a metal."], "caution": "The crystal's structure or ground state is in some doubt; see the notes after the results.", "values": {"has_imaginary_modes": false, "highest_frequency_cm-1": 206, "optical_frequencies_at_gamma_cm-1": [74, 74, 74, 90, 90, 90, 113, 113, 113, 126, 126, 158, 158, 158, 206], "frequencies_at_zone_boundary_cm-1": {"L": [53, 53, 58, 58, 72, 80, 99, 99, 99, 99, 102, 118, 118, 118, 151, 151, 154, 193], "X": [61, 61, 71, 71, 75, 75, 92, 92, 93, 93, 111, 111, 127, 127, 136, 136, 177, 177]}, "dispersion_cm-1": {"(ζ, 0, 0)": {"ζ = 0": [0, 0, 0, 74, 74, 74, 90, 90, 90, 113, 113, 113, 126, 126, 158, 158, 158, 206], "ζ = 1/4*": [20, 20, 38, 74, 74, 75, 89, 89, 91, 108, 114, 114, 123, 127, 156, 156, 158, 204], "ζ = 1/2*": [39, 39, 70, 71, 71, 78, 87, 87, 92, 101, 115, 116, 116, 126, 150, 150, 160, 198], "ζ = 3/4*": [55, 55, 68, 68, 82, 82, 84, 92, 95, 95, 104, 121, 122, 122, 142, 142, 166, 188], "ζ = 1": [61, 61, 71, 71, 75, 75, 92, 92, 93, 93, 111, 111, 127, 127, 136, 136, 177, 177]}, "(ζ, ζ, 0)": {"ζ = 0": [0, 0, 0, 74, 74, 74, 90, 90, 90, 113, 113, 113, 126, 126, 158, 158, 158, 206], "ζ = 1/4*": [22, 28, 54, 74, 74, 74, 87, 89, 91, 108, 111, 115, 121, 126, 154, 155, 158, 202], "ζ = 1/2*": [43, 55, 72, 73, 74, 78, 87, 91, 95, 99, 105, 114, 121, 126, 146, 148, 161, 192], "ζ = 3/4*": [59, 66, 69, 74, 74, 74, 89, 90, 92, 94, 110, 114, 124, 127, 137, 140, 171, 182], "ζ = 1": [61, 61, 71, 71, 75, 75, 92, 92, 93, 93, 111, 111, 127, 127, 136, 136, 177, 177]}, "(ζ, ζ, ζ)": {"ζ = 0": [0, 0, 0, 74, 74, 74, 90, 90, 90, 113, 113, 113, 126, 126, 158, 158, 158, 206], "ζ = 1/8*": [15, 15, 35, 74, 74, 74, 89, 89, 90, 111, 111, 113, 125, 125, 157, 157, 158, 205], "ζ = 1/4*": [29, 29, 66, 73, 73, 73, 87, 90, 90, 108, 108, 115, 123, 123, 154, 154, 156, 201], "ζ = 3/8*": [43, 43, 66, 66, 72, 82, 92, 93, 93, 104, 104, 118, 120, 120, 152, 152, 155, 195], "ζ = 1/2": [53, 53, 58, 58, 72, 80, 99, 99, 99, 99, 102, 118, 118, 118, 151, 151, 154, 193]}}, "density_of_states": {"bin_width_cm-1": 20, "percent_of_modes": [0, 2, 7, 23, 21, 15, 11, 11, 4, 5, 1]}, "mean_frequency_cm-1": 104, "mean_frequency_by_element_cm-1": {"Eu": 95, "Pt": 109}, "debye_temperature_of_the_mean_frequency_K": 200, "widest_gap_cm-1": 9, "branch_groups": [{"branches": 14, "range_cm-1": [0, 127], "kinetic_energy_percent": {"Pt": 58, "Eu": 42}}, {"branches": 4, "range_cm-1": [136, 206], "kinetic_energy_percent": {"Pt": 97}}], "zero_point_energy_meV_per_atom": 19.4, "vibrational_free_energy_meV_per_atom": {"50 K": 18, "100 K": 11, "200 K": -17, "298 K": -58, "600 K": -226, "1000 K": -509}, "vibrational_entropy_J_per_K_mol_atoms": {"50 K": 7.2, "100 K": 19.1, "200 K": 34.6, "298 K": 44.2, "600 K": 61.4, "1000 K": 74.1}, "isochoric_heat_capacity_J_per_K_mol_atoms": {"50 K": 12.9, "100 K": 20.5, "200 K": 23.7, "298 K": 24.4, "600 K": 24.8, "1000 K": 24.9}, "isochoric_specific_heat_at_298_K_J_per_g_K": 0.135, "mean_on_site_force_constant_N_per_m": {"Eu": 86, "Pt": 157}, "rms_displacement_along_one_axis_at_298_K_Å": {"Eu": 0.088, "Pt": 0.077}, "rms_displacement_along_one_axis_at_0_K_Å": {"Eu": 0.036, "Pt": 0.031}}, "structure": {"origin_choice": 2, "cell": {"a": 7.744}, "sites": [["Eu", "8a", 0.125, 0.125, 0.125], ["Pt", "16d", 0.5, 0.5, 0.5]], "relaxed_in": "r²SCAN", "starting_structure": "a measured one from the Crystallography Open Database"}, "ground_state": {"method": "r²SCAN", "program": "dft", "energy_above_hull_meV_per_atom": 0, "magnetic_order": "ferromagnetic"}, "notes_on_the_results": {"notes": ["The zone's boundary is listed only where a wave doubles the cell. The softest mode there has 96% of its kinetic energy on Pt, and moves the atoms mostly across the wavevector. Pt moves furthest.", "The forces are those of its calculated ferromagnetic order at 0 K.", "The remaining notes are on the crystal's structure and ground state.", "Spin–orbit coupling takes the ground state's density of states at the Fermi level from 1.00 to 1.24 per eV per atom. So large a change may come from a sharp peak, and is then unreliable."]}, "run_times": {"this_property": ["r²SCAN single point (6 atoms, 10×10×10 k-mesh, spin-polarised): 41 s on 4 vCPUs (Intel Xeon).", "r²SCAN single point, 7 runs (spin-polarised): from 73 s (6 atoms, 10×10×10 k-mesh) to 4.4 min (12 atoms, 500 k-points) on 16 vCPUs, summing to 17 min.", "phonopy, phonon spectrum and thermal properties from given force constants (6 atoms): 1 s on 4 vCPUs (AMD EPYC).", "phonopy, phonon density of states from given force constants (6 atoms): 1 s on 4 vCPUs (AMD EPYC).", "phonopy, phonon dispersion from given force constants (6 atoms): 1 s on 4 vCPUs (AMD EPYC).", "Together these used 4.6 vCPU-hours."]}}